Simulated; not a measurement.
{"film": "amorphous In–Ga–Zn oxide (In:Ga:Zn = 5:1:6)", "atoms_in_a_cell": {"In": 30, "Ga": 6, "Zn": 36, "O": 90}, "method": "Plane-wave PAW calculations in our DFT code, on periodic amorphous cells of about 72 metal atoms, which a learned potential quenched and r²SCAN relaxed. The other methods are single points there, and the nuclei are at rest. DD-PBE0 has 1/ε∞ of exact exchange, and HISS is a double range-separated hybrid. DD-RSH-CAM has Thomas and Fermi's range here, counting the d shells, which isn't fitted to ε(q) as the published method's is. In the gaps that share is 0.256 and that range 1.28 Å⁻¹, while for ε∞ DD-PBE0's share is 1.11 over r²SCAN's ε∞ of the cell. The structures are from the one k-point (¼, ¼, ¼), and the levels and masses from a 2×2×2 mesh that includes Γ. Permittivities are by perturbation theory, with the field on a shifted 2×2×2 mesh. The middle of the smooth cutoff is at 540 eV, or 510 in the hybrids and 570 in TASK, and the ageing's trials were at 330.", "film's_making": "The film is modelled by 7 cubic, periodic and stoichiometric cells of 162 atoms, with no surface and no hydrogen of their own. A learned potential cooled each from a melt, at 10 K/ps from 1,900 to 700 K, at no pressure. 1 more of this film's cells was dropped for beginning to crystallise. r²SCAN relaxed the cells to zero pressure, though a cube keeps a shear stress of about 1 GPa, and aged them: it put a vacancy (neutral, and +2) or a proton at each O, or a hydride beside each metal atom, relaxed, undid that and relaxed again, and kept any form that was over 0.04 eV lower with no O–O or metal–metal bond. A wider search can still find lower ones. A sputtered or ALD film isn't made so, and its structure may differ.", "definitions": "The gap is from the highest filled level to the lowest empty one. The former is a localised tail state, so it isn't a Tauc gap. An edge's zero is the electrostatic potential within 0.5 Å of the O nuclei, less the free atom's, as a mean. It depends on the PAW datasets, so only changes between films in one method mean anything. Those aren't band offsets, since the zero moves with O's neighbours, as a core level does. The mass is the mean of three at the conduction band's minimum, with no carriers. The ions' part is harmonic and at fixed strain, and one soft mode can raise it greatly, so a film's is its cells' median. A metal atom is bonded to each O within 2.65 Å for In, 2.4 for Ga and 2.5 for Zn. The number of atoms that a state is spread over is the inverse of the sum of their shares' squares. Bragg strength is the mean of the three largest |⟨exp(ik·r)⟩|², and crystal-like atoms are counted by Steinhardt's q₆, each for the more ordered of the cations and the anions. A cell that passed 0.35 or 25% was dropped.", "known_errors": "In one cell of InGaZnO₄, Γ alone gave gaps within 0.05 eV (1.1%) of this mesh's in r²SCAN, TASK, HSE06, PBE0, DD-RSH-CAM and G₀W₀, and finer meshes raised r²SCAN's ε∞ by 0.4%. G₀W₀'s gap there, at Γ, was 21% wider from HSE06 than from r²SCAN. Before any ageing, eight cells of InGaZnO₄ that were three times as large had mean gaps at Γ 11 ± 4% narrower in r²SCAN and 7 ± 2% in HSE06 than eight of this size (with standard errors). So the gap isn't converged in size, probably since a larger cell holds a deeper tail state. In r²SCAN those cells were 1.3 ± 0.8% denser, and their mean bonds 0.1 to 0.2% longer. For ten cells drawn at random across the films, r²SCAN in VASP (at 600 eV, with its own PAW datasets) gave gaps at Γ 1.2 to 2.7% narrower than our DFT code's, and pressures of 0.8 to 1.1 GPa, which our DFT code's stiffnesses turn into 0.8 to 1.2% more volume. With harder datasets, at 750 eV and Γ alone, one of them had −0.6 GPa.", "lab_check": "Against measured films, r²SCAN's densities of InGaZnO₄, In₂O₃ and Ga₂O₃ were 2.3% off and the peaks of six bond lengths 0.9% (root mean squares), within our bars of 5 and 2%. Ten measured gaps, of eight compositions from In:Ga:Zn 1:0:1 to Ga₂O₃, were compared with the nearest of ours. On average HSE06's were 21% too narrow, which misses our bar of 15%, r²SCAN's 56%, TASK's 25% and those of G₀W₀ on r²SCAN 6%, while HISS's were 8% too wide, DD-PBE0's 9% and DD-RSH-CAM's 34%. A measured gap is an extrapolated onset, which leaves out the tail states that set these. HSE06's changes with composition were off by 18% of the measured changes (0.14 eV), within our bar of 50%. With no bar set, for InGaZnO₄ and Ga₂O₃ the root of DD-PBE0's ε∞ was 3 to 5% under the refractive index at 620 to 980 nm, and that ε∞ with the ions' part was 1 and 10% over the static permittivity. The masses and edges weren't checked.", "cell": 3, "structure_in_r²SCAN": {"cube's_side_Å": 12.7773, "positions_Å": ["In 2.036 4.405 9.222", "In 11.428 12.741 10.632", "In 1.994 1.879 1.881", "In 1.234 11.650 6.081", "In 6.809 7.221 6.412", "In 2.818 10.397 10.628", "In 11.372 3.384 1.834", "In 1.965 4.621 0.077", "In 8.387 5.158 0.678", "In 11.836 6.125 12.620", "In 2.243 0.251 9.060", "In 10.457 0.028 6.730", "In 3.442 5.811 5.698", "In 0.926 7.852 4.369", "In 6.421 6.908 2.411", "In 12.529 2.433 8.480", "In 9.146 1.674 12.344", "In 10.075 3.108 5.765", "In 11.042 9.449 1.798", "In 1.059 8.533 0.610", "In 9.014 11.070 10.034", "In 7.023 0.785 5.478", "In 11.337 9.787 5.527", "In 3.698 12.363 3.300", "In 4.293 8.502 8.473", "In 9.008 1.813 8.818", "In 8.938 8.246 8.639", "In 0.091 2.336 11.623", "In 3.722 9.419 5.654", "In 7.599 10.339 6.412", "Ga 6.611 0.515 11.538", "Ga 3.790 4.737 2.536", "Ga 4.484 2.433 4.582", "Ga 1.340 7.897 8.559", "Ga 1.977 2.299 6.284", "Ga 11.171 6.205 3.013", "Zn 3.736 8.320 2.781", "Zn 0.071 1.103 4.181", "Zn 6.615 6.874 10.398", "Zn 7.472 3.142 3.287", "Zn 6.586 3.942 6.495", "Zn 4.242 12.030 0.336", "Zn 9.050 11.241 3.781", "Zn 9.058 11.596 0.625", "Zn 3.329 1.625 11.341", "Zn 4.368 12.674 6.534", "Zn 5.157 8.641 0.094", "Zn 9.737 1.138 3.250", "Zn 3.276 6.895 10.938", "Zn 8.904 5.307 7.975", "Zn 11.709 0.028 1.465", "Zn 5.031 5.307 8.366", "Zn 10.761 6.545 6.101", "Zn 8.392 8.513 12.371", "Zn 1.024 4.293 3.909", "Zn 0.328 5.219 6.699", "Zn 1.114 10.750 3.026", "Zn 11.750 6.546 9.234", "Zn 7.128 3.735 10.189", "Zn 1.286 11.924 12.738", "Zn 12.606 10.464 8.713", "Zn 6.886 0.409 2.101", "Zn 5.090 2.339 1.110", "Zn 5.771 11.830 8.692", "Zn 4.488 2.358 8.312", "Zn 8.386 5.413 4.318", "Zn 5.955 10.346 3.061", "Zn 11.412 9.064 10.991", "Zn 5.944 10.185 10.851", "Zn 5.006 5.325 12.308", "Zn 10.277 4.098 10.699", "Zn 8.732 8.385 4.305", "O 10.457 5.567 1.375", "O 12.479 8.512 9.221", "O 5.521 8.887 6.724", "O 7.988 10.103 8.501", "O 3.246 5.136 7.693", "O 7.446 10.129 4.256", "O 9.413 8.908 10.624", "O 7.481 5.005 2.590", "O 11.275 4.685 6.425", "O 4.931 0.509 4.789", "O 3.910 4.216 4.302", "O 7.221 7.128 4.331", "O 6.427 12.030 6.836", "O 3.902 1.857 2.781", "O 7.642 0.179 0.277", "O 2.683 12.519 11.160", "O 0.305 0.933 9.793", "O 1.396 10.095 12.114", "O 6.848 2.301 1.740", "O 0.180 3.750 10.048", "O 4.453 10.364 12.161", "O 6.338 2.779 4.935", "O 8.379 4.672 6.170", "O 0.725 6.127 8.462", "O 4.323 4.099 0.847", "O 10.829 2.035 7.528", "O 11.053 1.046 4.890", "O 4.996 1.074 12.277", "O 8.574 8.408 6.392", "O 7.989 0.260 3.737", "O 2.584 8.291 7.243", "O 6.001 3.577 8.426", "O 10.709 2.095 10.802", "O 0.611 9.982 4.790", "O 10.059 12.062 2.280", "O 6.659 8.536 11.427", "O 9.811 12.677 8.832", "O 11.757 8.335 12.755", "O 12.522 4.015 0.145", "O 1.370 2.507 4.585", "O 12.082 11.278 6.934", "O 5.399 11.964 2.009", "O 7.594 1.817 10.608", "O 4.089 10.328 3.817", "O 1.109 6.540 12.761", "O 9.101 3.756 12.250", "O 9.921 6.596 4.286", "O 1.918 8.927 2.441", "O 3.179 11.201 6.472", "O 1.580 12.443 4.075", "O 5.502 5.657 6.392", "O 10.226 1.768 1.349", "O 8.539 1.556 6.691", "O 11.985 4.590 3.375", "O 11.289 10.770 10.081", "O 1.637 11.022 8.925", "O 9.560 11.163 5.813", "O 3.800 2.313 6.371", "O 4.666 10.314 9.360", "O 2.039 2.455 12.582", "O 2.585 12.571 1.374", "O 3.123 7.696 4.658", "O 6.652 5.154 11.370", "O 6.850 11.857 10.395", "O 12.748 1.632 2.273", "O 5.546 8.780 1.984", "O 12.572 10.898 1.638", "O 9.648 12.331 11.660", "O 2.016 4.189 2.173", "O 4.416 6.416 2.621", "O 7.475 6.711 8.528", "O 1.331 0.762 7.112", "O 12.267 7.647 2.697", "O 2.945 2.385 9.551", "O 7.752 7.071 0.765", "O 4.195 7.037 12.586", "O 10.225 9.513 3.740", "O 12.526 0.361 12.453", "O 10.242 6.746 8.027", "O 2.970 4.977 11.039", "O 1.104 3.507 7.359", "O 8.913 3.860 9.230", "O 2.558 8.330 9.939", "O 12.124 7.894 5.884", "O 9.223 9.724 0.814", "O 4.862 6.826 9.528", "O 1.340 5.784 5.125", "O 9.370 3.092 3.801", "O 10.895 5.902 10.821", "O 4.365 0.389 8.429"], "greatest_shear_stress_from_being_held_cubic_GPa": 1.4}, "network_in_r²SCAN": {"percent_of_atoms_by_their_number_of_bonds": {"In": {"4": 10, "5": 43, "6": 47}, "Ga": {"4": 83, "5": 17}, "Zn": {"4": 81, "5": 19}, "O": {"3": 27, "4": 72, "5": 1}}, "bonds'_quartiles_Å": {"In–O": [2.096, 2.17, 2.239], "Ga–O": [1.845, 1.864, 1.892], "Zn–O": [1.944, 1.987, 2.047]}, "percent_of_linked_polyhedra_that_share": {"a corner": 80, "an edge": 19, "a face": 1}, "radius_of_a_cell's_widest_void_to_the_nuclei_Å": 2.5, "Bragg_strength": 0.21, "percent_of_crystal-like_atoms": 7, "mean_Bader_charges_e": {"In": 1.92, "Ga": 1.92, "Zn": 1.3, "O": -1.29}}, "edge_states_in_HSE06": {"highest_filled": {"atoms_that_it_is_spread_over": 24, "percent_on": {"In": 2, "Ga": 0, "Zn": 18, "O": 80}}, "lowest_empty": {"atoms_that_it_is_spread_over": 148, "percent_on": {"In": 27, "Ga": 3, "Zn": 21, "O": 49}}}, "warnings_on_these_values": ["permittivities: soft_polar_mode"], "values": {"gap, in eV": {"r²SCAN": 0.97, "TASK": 1.86, "HSE06": 2.08, "HISS": 2.95, "DD-PBE0": 2.82, "DD-RSH-CAM": 3.67, "G₀W₀ on r²SCAN": 2.41}, "valence edge against a reference at the O atoms, in eV": {"r²SCAN": -10.08, "TASK": -10.57, "HSE06": -10.92, "HISS": -11.92, "DD-PBE0": -11.38, "DD-RSH-CAM": -12.26}, "conduction edge against a reference at the O atoms, in eV": {"r²SCAN": -9.11, "TASK": -8.71, "HSE06": -8.85, "HISS": -8.97, "DD-PBE0": -8.55, "DD-RSH-CAM": -8.6}, "electron's effective mass, in m₀": {"r²SCAN": 0.201, "TASK": 0.26, "HSE06": 0.236}, "optical permittivity ε∞": {"r²SCAN": 4.4, "DD-PBE0": 3.89}, "ions' part of the static permittivity": {"r²SCAN": 10.7}, "density, in g/cm³": {"r²SCAN": 6.09}, "mean In–O bond, in Å": {"r²SCAN": 2.18}, "mean Ga–O bond, in Å": {"r²SCAN": 1.872}, "mean Zn–O bond, in Å": {"r²SCAN": 2.007}, "mean number of bonds of In": {"r²SCAN": 5.37}, "mean number of bonds of Ga": {"r²SCAN": 4.17}, "mean number of bonds of Zn": {"r²SCAN": 4.19}, "mean number of bonds of O": {"r²SCAN": 3.74}}, "ageing_in_r²SCAN": {"trials": 342, "of_which_lowered_the_cell": 0, "lower_forms_taken": 0, "each_cell's_fall_in_energy_eV": [0.0], "like_trials_afterwards_at_random_sites": 24, "falls_of_over_0.04_eV_in_those": []}, "note_on_the_runs": "A run of the ageing, or of its test, holds dozens to hundreds of relaxations, of which only the longest gives the steps and atoms below. A figure in a warning there is one run's.", "run_times": ["anneals by molecular dynamics, and relaxations with a learned potential, and not DFT, 7 runs (162 atoms): 118 to 1,031 s each on one shared H100.", "r²SCAN relaxation of the atoms and the volume, in our DFT code (162 atoms): 17 s on one H200.", "r²SCAN relaxations that age the cell, in our DFT code, 2 runs (161 atoms): 128 to 1,218 s each on one H200.", "permittivities by perturbation theory, in r²SCAN and then DD-PBE0, in our DFT code (162 atoms): 181 s on one H200.", "single points in r²SCAN, TASK, HSE06, HISS, DD-PBE0, DD-RSH-CAM, with the search for lower states, in our DFT code (162 atoms): 197 s on one H200.", "G₀W₀ on r²SCAN, in our DFT code (162 atoms): 41 s on one H200.", "effective masses by perturbation theory, in r²SCAN, TASK and HSE06, in our DFT code (162 atoms): 27 s on one H200.", "r²SCAN relaxations that test the cell's ageing, in our DFT code (161 atoms): 108 s on one H200."]}